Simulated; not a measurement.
{"subject": "Segregation of Mg to the coincidence interface of Ir(111) with N-terminated TiN(111)", "series": ["Guests at the coincidence interface of Ir(111) with N-terminated TiN(111), in which the guest changes", "Mg at the interfaces of Ir (fcc), in which the other material or the faces that meet changes"], "method": "Plane-wave PAW r²SCAN, at a cutoff of 570 eV, with no spin–orbit coupling, zero-point energy or entropy. The periodic cell has 184 sites and one guest for every 1.02 nm² of the interface, 10.9 Å from its images. Its size is fixed, and its second interface, whose atoms are held, is 12.8 Å away across the Ir. The learned potential PET-MAD proposed forms at the interface from 44 starts. r²SCAN relaxed 6 of those forms, mostly the likeliest to be lowest. The perfect crystal, in a cell of 108 sites, was searched likewise. The starts had the guest both on sites and in holes, and an atom that it replaces goes to the perfect crystal. A guest beside a vacancy wasn't tried, and a large one may lie lower there. Nor was it tried on the sites of the TiN or inside that, where it may lie lower. Relaxations ran to 0.015 eV/Å, looser than the program's default, on 4 k-points with a Gaussian smearing of 0.25 eV. Each energy is a single point on 25 k-points, at a smearing of 0.15 eV, with a search for lower electronic states, extrapolated to no smearing. In those the program solves a few k-points and interpolates to the rest, which isn't its default, and the search's trials take a coarser mesh. The other cells' meshes are about as dense. The other methods are such single points on r²SCAN's lowest structures, scaled to their own volume of Ir: PBEsol (480 eV, lengths × 0.9959) and RPBE (480 eV, lengths × 1.011). Neighbours are an element's atoms up to 1.25 times as far as its nearest. A segregation energy is a form's energy less that of the guest's lowest form in the perfect crystal, so a negative one means that the interface binds it. Whether the guest would dissolve or precipitate isn't tested.", "known_errors": "In our tests on 6 cases at interfaces, twice the area moved the lowest segregation energy by 0.04 eV on average (8% of the mean size, and at most 0.11 eV), and the change in the work of separation by 0.07 eV on average (8% of the mean size, and at most 0.18 eV). Harder searches on other potentials found a form over 0.05 eV lower, in the bulk or at the interface, in none of 20 random cases, and on the faces in 4 of 20. None of those tests had a compound wire or SiO2. ", "lab_check": "Too few measurements could be compared to pass or fail our segregation energies at interfaces. Against the only one, a loosely measured enthalpy at Al's interface with Al₂O₃, r²SCAN bound the guest too weakly, by 57% of the measured size.", "clean_interface": {"method": "r²SCAN", "surface_cells_of_wire_and_partner": [16, 13], "angle_between_their_shortest_lattice_vectors_deg": 13.9, "wire_strain_percent": 0, "partner_principal_strains_percent": [0.8, 0.8], "wire_thickness_A": 12.8, "partner_thickness_A": 8.9, "wire_atoms_in_a_full_layer": 16, "wire_atoms_added_at_the_interface": -3, "wires_outer_layers": [{"atoms": 13, "spacing_from_the_partners_first_layer_A": 1.87}], "pairs_across_the_interface": {"Ir-N": {"shortest_A": 1.98, "within_2.54_A": {"pairs_per_nm2": 12.7, "mean_A": 2.0}}, "Ir-Ti": {"shortest_A": 2.95, "within_3.61_A": {"pairs_per_nm2": 29.3, "mean_A": 3.27}}}, "work_of_separation_J_m2": 2.52, "parted_face": "The faces keep the interface's own arrangement or number of atoms, so they aren't both perfect.", "work_of_adhesion_against_a_perfect_face_J_m2": 1.86, "work_of_parting_one_layer_within_the_wire_J_m2": 4.74, "found_by": "learned potentials' searches over translations and the number of the wire's atoms, with the lowest forms relaxed in r²SCAN. The orientation and termination were chosen, and the interface was kept sharp."}, "in_the_perfect_crystal": [{"form": "in place of Ir", "r²SCAN": {"site_without_the_guest": {"neighbours": "12 Ir at a mean 2.72 Å", "Voronoi_volume_A3": 14.2}, "guest_to_neighbours_A": {"Ir": [2.73, 2.73, 2.73, 2.73, 2.73, 2.73, 2.73, 2.73, 2.73, 2.73, 2.73, 2.73]}, "guest_Voronoi_volume_A3": 14.4, "largest_move_of_the_host_A": 0.02, "guest_Bader_charge_e": 1.64}}], "at_the_interface": [{"form": "interstitial, 0.6 Å from the plane", "such_places_per_nm2": 0.98, "r²SCAN": {"nearest_site_of_the_clean_cell_A": 2.17, "guest_to_neighbours_A": {"N": [2.14, 2.26, 2.46], "Ir": [2.61, 2.65, 2.67, 2.87, 2.93, 2.93, 2.97, 2.97]}, "guest_Voronoi_volume_A3": 14.1, "largest_move_of_the_host_A": 0.18, "guest_Bader_charge_e": 1.68, "segregation_energy_eV": -1.44}}, {"form": "interstitial, 0.7 Å from the plane", "such_places_per_nm2": 0.98, "r²SCAN": {"nearest_site_of_the_clean_cell_A": 2.18, "guest_to_neighbours_A": {"N": [2.17, 2.18], "Ir": [2.56, 2.61, 2.74, 2.82, 2.82, 2.85, 2.92, 3.04], "Ti": [2.89, 3.31, 3.35]}, "guest_Voronoi_volume_A3": 14.1, "largest_move_of_the_host_A": 0.2, "guest_Bader_charge_e": 1.67, "segregation_energy_eV": -1.35}}, {"form": "in place of Ir, 0.9 Å from the plane", "such_places_per_nm2": 0.98, "r²SCAN": {"site_without_the_guest": {"neighbours": "1 N at a mean 1.98 Å and 7 Ir at a mean 2.71 Å", "Voronoi_volume_A3": 15.8}, "guest_off_that_site_A": 0.33, "guest_to_neighbours_A": {"N": [2.0], "Ir": [2.64, 2.77, 2.79, 2.9, 2.91, 2.97, 2.98]}, "guest_Voronoi_volume_A3": 17.1, "largest_move_of_the_host_A": 0.12, "guest_Bader_charge_e": 1.67, "segregation_energy_eV": -1.22}}, {"form": "in place of Ir, 0.9 Å from the plane", "such_places_per_nm2": 0.98, "r²SCAN": {"site_without_the_guest": {"neighbours": "1 N at a mean 2.01 Å and 7 Ir at a mean 2.72 Å", "Voronoi_volume_A3": 15.1}, "guest_to_neighbours_A": {"N": [2.03], "Ir": [2.71, 2.74, 2.75, 2.83, 2.83, 2.84, 3.01, 3.32]}, "guest_Voronoi_volume_A3": 15.8, "largest_move_of_the_host_A": 0.16, "guest_Bader_charge_e": 1.67, "segregation_energy_eV": -1.22}}, {"form": "in place of Ir, 0.9 Å from the plane", "such_places_per_nm2": 0.98, "r²SCAN": {"site_without_the_guest": {"neighbours": "1 N at a mean 2.04 Å and 6 Ir at a mean 2.70 Å", "Voronoi_volume_A3": 15.8}, "guest_to_neighbours_A": {"N": [2.05], "Ir": [2.68, 2.75, 2.85, 2.87, 2.9, 2.92]}, "guest_Voronoi_volume_A3": 17.2, "largest_move_of_the_host_A": 0.17, "guest_Bader_charge_e": 1.66, "segregation_energy_eV": -1.19}}, {"form": "interstitial, 0.6 Å from the plane", "such_places_per_nm2": 0.98, "r²SCAN": {"nearest_site_of_the_clean_cell_A": 2.27, "guest_to_neighbours_A": {"N": [2.24, 2.27, 2.3], "Ir": [2.58, 2.58, 2.59, 2.9, 2.91, 2.92, 2.94, 2.94, 2.96], "Ti": [2.7]}, "guest_Voronoi_volume_A3": 12.9, "largest_move_of_the_host_A": 0.17, "guest_Bader_charge_e": 1.67, "segregation_energy_eV": -1.14}}], "lowest_form": {"segregation_energy_eV": {"r²SCAN": -1.44, "RPBE": -1.25}}, "cohesion": {"method": "The cell is parted between its two materials by 13 Å of vacuum, with a dipole correction, and relaxed. The change in the work of separation is the guest's energy on the faces less that in its lowest form at the interface (Rice and Wang's measure), so a positive one strengthens it and a negative one embrittles it. This is ideal brittle parting, with no plasticity, and it matters only as far as the guest gathers there. r²SCAN relaxed 4 of the potential's forms on the faces. The two materials stay joined at the cell's second interface.", "lab_check": "This sort missed its lab check, of the sign of a guest's effect on adhesion. With the guest in the lowest form that counted on either face, r²SCAN (in some cases r²SCAN+rVV10) had the right sign in 12 of 13 cases where it lowers a measured adhesion, and in 6 of 11 where it raises one (3 of 11 before we found values on oxides' faces unsound, and stopped counting them). With the guest kept on the wire's face those were 9 of 13 and 9 of 11. Most of the measurements are loose, and a bare face can be far more reactive than a real one.", "with_the_guest_on_the_face_of_the_wire": {"form": "added, 0.6 Å beyond the outermost plane of the face of Ir", "r²SCAN": {"guest_to_neighbours_A": {"Ir": [2.78, 2.78, 2.8, 2.8, 2.8, 2.8, 3.1, 3.14, 3.14]}, "largest_move_of_the_host_A": 0.05, "guest_Bader_charge_e": 1.59, "change_in_work_function_eV": -0.14, "segregation_energy_eV": -2.24}, "change_in_work_of_separation_eV_per_guest": {"r²SCAN": -0.79, "RPBE": -0.79}, "at_this_coverage": {"r²SCAN": {"J_m2": -0.12, "percent_of_the_clean_work": -4.9}}}, "with_the_guest_on_the_face_of_the_other_material": {"form": "added, 1.2 Å beyond the outermost plane of the face of TiN", "r²SCAN": {"guest_to_neighbours_A": {"N": [2.04, 2.05, 2.05], "Ti": [2.79, 2.8, 2.81]}, "largest_move_of_the_host_A": 0.17, "guest_Bader_charge_e": 1.73, "change_in_work_function_eV": -2.02, "segregation_energy_eV": -1.54}, "change_in_work_of_separation_eV_per_guest": {"r²SCAN": -0.1, "RPBE": 0.04}, "at_this_coverage": {"r²SCAN": {"J_m2": -0.02, "percent_of_the_clean_work": -0.6}}}}, "structure": {"about": "The lowest form at the interface, relaxed in r²SCAN, in Å, from the guest outwards. The interface is normal to z.", "cell": [[10.875, 0.0, 0.0], [-5.437, 9.418, 0.0], [0.025, 1.084, 21.751]], "atoms": "Mg 0.00 0.00 0.00; N -1.50 0.56 1.42; N 0.62 -1.57 1.51; N 1.36 1.34 1.55; Ir 1.49 2.13 -0.32; Ir -2.63 0.09 -0.30; Ir 1.17 -2.38 -0.31; Ir 1.32 0.64 -2.46; Ir 2.89 -0.31 -0.31; Ir -1.40 0.69 -2.48; Ti -1.04 -1.13 2.54; Ir -1.66 -2.45 -0.29; Ir -0.10 -1.67 -2.46; Ti -0.31 1.88 2.46; Ti 1.86 -0.33 2.52; N -2.27 -2.34 1.63; N 0.18 0.11 3.83; Ir -0.03 2.96 -2.46; N -0.64 3.54 1.50; N 3.50 -0.86 1.53; Ir 2.66 -1.71 -2.47; Ir -2.82 -1.64 -2.44; Ti -3.16 1.02 2.42; Ti 1.07 -3.25 2.50; Ir -0.14 4.34 -0.29; Ti 2.63 2.54 2.53; Ir 4.13 2.21 -0.31; Ir -4.04 2.38 -0.32; N -4.47 -0.15 1.54; Ir 2.70 3.00 -2.49; N -2.75 -0.60 3.82; Ir -2.72 3.06 -2.47; N -3.60 2.74 1.59; Ir 4.06 0.65 -2.48; N -0.64 -2.79 3.86; N -0.20 -4.51 1.66; Ir -4.07 0.73 -2.46; N -1.90 2.29 3.81; Ir 1.29 -4.00 -2.46; N 2.73 -3.76 1.50; Ir -0.05 1.45 -4.68; N 2.27 -2.07 3.83; Ir -1.45 -4.02 -2.47; Ir 1.30 -0.90 -4.68; Ir -1.42 -0.89 -4.68; N 1.00 3.02 3.85; N 3.10 0.84 3.86; Ti -3.98 -1.85 2.50; Ti -1.85 -4.01 2.55; N 2.30 4.26 1.65; Ir 2.59 4.54 -0.31; Ti -1.47 0.61 5.00; Ti -2.34 3.99 2.49; Ir -5.31 -0.09 -0.31; Ti 0.61 -1.61 5.04; Ti 3.95 -2.52 2.53; Ir 2.69 -4.62 -0.32; Ti 4.75 0.34 2.53; Ti 1.42 1.30 5.05; Ti 0.59 4.74 2.53; Ir 2.68 1.46 -4.69; Ir -2.77 1.47 -4.70; Ir -0.06 -3.25 -4.69; Ti -2.34 -2.30 5.03; Ir 5.36 -1.69 -2.48; Ir 1.32 3.80 -4.69; Ti -0.64 3.53 5.04; Ir -1.40 3.81 -4.68; Ti 3.49 -0.86 5.06; Ir 4.04 -4.04 -2.47; Ir 4.02 -0.90 -4.69; Ir 2.67 -3.25 -4.68; Ir -4.13 -0.89 -4.68; Ir -2.78 -3.24 -4.68; N -1.08 -1.10 6.20; N -4.85 1.57 3.86; N -0.24 1.80 6.22; N 1.86 -0.38 6.25; N 5.62 -2.98 1.51; N 5.19 -1.32 3.83; Ti -5.25 3.21 2.55; Ti -4.44 -0.11 5.01; Ir -5.47 3.06 -2.48; Ti -3.54 2.78 5.03; Ti 2.71 -3.76 5.04; Ir -0.05 -0.11 -6.89; Ir 6.43 -2.62 -0.29; Ti 2.25 4.23 5.07; Ti 4.34 2.06 5.08; N -3.15 1.09 6.19; N -6.56 2.06 1.66; N -3.99 4.46 3.86; N 1.02 -3.27 6.26; N 4.37 -4.22 3.83; Ir -5.55 4.68 -0.31; N 2.68 2.53 6.28; Ir -4.12 3.82 -4.69; Ir -5.48 1.46 -4.69; Ir 1.32 2.24 -6.91; Ir -1.40 2.25 -6.91; Ir 2.66 -0.12 -6.91; Ir -2.78 -0.11 -6.91; Ir -1.42 -2.46 -6.90; Ir 1.31 -2.47 -6.93; Ti 0.21 0.02 7.54; N -4.02 -1.81 6.20; N -1.92 -3.99 6.24; N -2.33 3.99 6.25; N 3.93 -2.54 6.26; Ir 5.38 -3.25 -4.69; N 0.57 4.71 6.25; N 4.78 0.37 6.23; Ti -2.75 -0.59 7.52; Ti 5.58 -2.99 5.04; Ti -1.87 2.25 7.55; Ti -0.72 -2.79 7.58; Ti 2.29 -2.08 7.55; Ir 6.71 -4.05 -2.48; Ti 1.00 2.93 7.62; Ti 3.17 0.86 7.63; Ir -4.12 2.24 -6.92; Ir 4.03 -2.47 -6.92; Ir -0.04 -4.81 -6.90; Ir -4.13 -2.46 -6.92; N -1.46 0.53 8.44; N 0.57 -1.65 8.50; N 1.44 1.20 8.52; N -5.24 3.27 6.24; N -6.94 3.73 3.90; Ir -5.50 -0.12 -6.92; Ir 2.68 -4.82 -6.92; Ir -2.77 -4.82 -6.90; N 7.29 -3.50 3.87; Ti -5.65 4.94 5.07; N -2.41 -2.28 8.44; Ti -4.78 1.65 7.57; Ir -6.84 3.82 -4.70; Ir 1.26 0.70 -9.10; N -0.64 3.46 8.56; Ir -1.43 0.69 -9.13; Ir -0.07 -1.65 -9.14; Ti 5.21 -1.28 7.58; N 3.54 -0.82 8.57; N -4.37 -0.06 8.44; N -3.49 2.79 8.51; Ir -0.04 3.06 -9.14; Ti -4.00 4.49 7.56; Ir 2.63 -1.70 -9.14; Ti 4.34 -4.25 7.56; Ir -2.77 -1.68 -9.14; N 2.15 4.27 8.53; N 4.46 2.12 8.53; N 2.68 -3.75 8.72; Ir 4.01 0.62 -9.10; Ir 2.72 3.05 -9.09; Ir -6.85 2.24 -6.89; Ir -2.77 3.01 -9.11; Ir 5.40 -4.82 -6.93; Ir 1.30 -4.03 -9.11; Ir -4.15 0.64 -9.14; Ir -1.38 -4.02 -9.13; Ir 1.27 0.35 10.42; Ir -1.42 0.26 10.42; N 5.55 -2.95 8.51; Ir 0.04 -2.07 10.42; Ir -0.09 2.67 10.40; Ir 5.38 -1.71 -9.14; Ir 4.04 -4.04 -9.11; Ir -2.67 -2.18 10.43; Ti 7.19 -3.48 7.56; Ir 2.69 -2.19 10.46; Ti -7.00 3.79 7.65; Ir -5.46 3.01 -9.14; Ir -2.87 2.55 10.42; Ir 3.97 0.07 10.40; Ir 2.69 2.54 10.58; Ir -4.15 0.13 10.43; N -5.72 4.96 8.55; Ir 1.50 4.86 10.42; Ir -1.40 4.91 10.47; Ir 5.47 -2.28 10.42; Ir -5.58 2.41 10.42; Ir 6.79 -4.04 -9.14; Ir -4.07 4.91 10.47; Ir -6.67 4.89 10.40"}, "run_times": ["relaxations with the learned potential PET-MAD, which propose the guest's sites, 3 runs (108 to 184 atoms): 93 to 236 s each on 16 vCPUs (AMD EPYC, Intel Xeon).", "r²SCAN relaxation, 3 runs (108 to 109 atoms): 135 to 488 s each on 8 vCPUs (AMD EPYC).", "r²SCAN single point, with a search for lower electronic states, in the DFT code, 9 runs (108 to 185 atoms): 302 to 2,384 s each on 16 vCPUs (AMD EPYC, AMD EPYC 9755).", "PBEsol stresses of the perfect crystal, for its lattice, in the DFT code (1 atoms): 5 s on 16 vCPUs (AMD EPYC).", "PBEsol single point, with a search for lower electronic states, in the DFT code (108 atoms): 175 s on 16 vCPUs (AMD EPYC).", "PBEsol single point, with a search for lower electronic states, in the DFT code, 3 runs (108 to 184 atoms): 21 to 62 s each on one H200.", "RPBE stresses of the perfect crystal, for its lattice, in the DFT code (1 atoms): 5 s on 16 vCPUs (AMD EPYC).", "RPBE single point, with a search for lower electronic states, in the DFT code (108 atoms): 202 s on 16 vCPUs (AMD EPYC).", "RPBE single point, with a search for lower electronic states, in the DFT code, 3 runs (108 to 184 atoms): 22 to 40 s each on one H200.", "r²SCAN relaxation, 9 runs (184 to 185 atoms): 333 to 1,117 s each on 16 vCPUs (AMD EPYC, Intel Xeon, Intel Xeon 6975P-C).", "PBEsol single point, with a search for lower electronic states, in the DFT code, 4 runs (185 atoms): 31 to 46 s each on one H100.", "RPBE single point, with a search for lower electronic states, in the DFT code, 4 runs (185 atoms): 32 to 47 s each on one H100.", "r²SCAN relaxation, 5 runs (184 to 185 atoms): 21 to 26 s each on one H100.", "r²SCAN single point, with a search for lower electronic states, in the DFT code (184 atoms): 96 s on one H200.", "r²SCAN single point, with a search for lower electronic states, in the DFT code, 3 runs (185 atoms): 96 to 101 s each on one H100."]}